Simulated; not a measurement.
{"capacitor": "A film of wurtzite AlN (0001), 8 cation planes thick, at the polar bulk's lattice, between Ti-ended TiN(111) electrodes, with 1 N added for each outermost cation at the top face", "model": "It's a periodic stack at 0 K, which starts as one domain with abrupt, coherent interfaces, though the search may move their outermost anions. One slab of the electrode joins the film's top to the next image's bottom, which shorts the capacitor. The cell's area is 25.0 Å², each plane has 3 of the film's cations, and the electrodes are strained onto it. Unless a change is named, the film starts stoichiometric, in whole bilayers. Polarisation is counted from the flat, layered form's, so it points to the metal-polar face.", "method": "Plane-wave PAW DFT in VASP 6.6.1 at 520 eV, with 6 irreducible k-points, Gaussian smearing of 0.15 eV and no spin. For each face the learned potential PET-MAD proposed structures, from a basin-hopping search of the registry and the outermost atoms' places, at one orientation of the electrode. Where it found several low ones, they were ranked by three DFT steps each, in a film of 6 cation planes whose middle was held as in the bulk. The whole stack's atoms and its third cell vector were then relaxed in r²SCAN+rVV10, with PET-MAD proposing the steps. Every other method is a single point on that structure. A barrier is the distance from the Fermi level to the film's band edge, extrapolated to its outermost cations along the straight line of the electrostatic potential at its middle's atoms, whose slope is the field. In a polar (001) fluorite that line is fitted with a tail from each face, which falls to 31% a plane, so its field is the one that the middle would have without the faces' distortions. r²SCAN+rVV10's edges are those of a crystal that repeats the film's middle, on a Γ-centred mesh and without spin–orbit coupling. Each other method's edges are those, moved by its difference from r²SCAN+rVV10 in the bulk. r²SCAN+rVV10, PBEsol, LDA and RPBE, whose gaps are too small, are each self-consistent in the whole stack, as is TASK, whose gap is wider. The values with HSE06's edges keep r²SCAN+rVV10's potential and Fermi level in the stack. The polarisation is the Berry phase of the crystal that repeats the middle, and the displacement field adds the electrons' response to the film's field, by PBEsol's optical permittivity. A layer's offset is null where it lacks a fifth or more of the bulk's anions. A contact is a pair within 1.2 times the sum of its covalent radii, and isn't a bond where anions lie between two metals.", "known_errors": "These ideal interfaces miss our marks against measured ones, which are rough, oxidised and full of defects. Our 52 barriers with HSE06's edges are a mean of 0.6 eV (28%) off, counting three that we couldn't calculate as wholly wrong, and their changes between electrodes 0.47 eV (94%), with 71% of signs right. In GaN the Fermi level always came out too near the valence band, by up to 1.2 eV. In our own tests, HSE06 in the whole stack differed from its edges alone by a mean of 0.15 eV, and by up to 0.7 (25%). An electrode twice as thick moved two stacks' barriers by up to 0.07 eV (3%), and Quantum ESPRESSO matched VASP's PBEsol barriers to a mean of 0.01 eV (under 1%). The barriers' changes on switching also miss our mark. Eight are a mean of 0.7 eV (130%) from measured ones, which is worse than guessing no change. SrRuO₃'s screening length on BaTiO₃ is 2.1 and 3.4 times two measured ones. An electrode twice as thick moved two stacks' changes by 0.05 eV (14 and 10%). The four built-in voltages that we checked against measurements were a mean of 1.3 V (about 190%) off, and two had the wrong sign. These energies have no measured values to be checked against. Faces of nearly the same energy can have very different barriers, and the search can miss a lower one. Between HfO₂, Hf₀.₅Zr₀.₅O₂ and ZrO₂ on one electrode, beyond the usual shift between those films, 30% of the barriers differed by over 0.25 eV (14% of their mean), and the worst by 2.5 eV, which can reverse the change on switching. So such a difference may come from the face that was found, and not from the film or electrode.", "numerical_checks": {"polarised_upwards": "The relaxation took 4 DFT points, and left a largest force of 0.024 eV/Å. A single point with spin ended with no moment over 0.05 µB. A finer k-mesh moves PBEsol's barriers by up to 0.008 eV (0.2% of its gap), and the voltage across the film from 0.847 to 0.844 V (by 0%).", "polarised_downwards": "The relaxation took 5 DFT points, and left a largest force of 0.020 eV/Å. A single point with spin ended with no moment over 0.05 µB. A finer k-mesh moves PBEsol's barriers by up to 0.011 eV (0.3% of its gap), and the voltage across the film from 1.128 to 1.140 V (by 1%)."}, "doubts": ["In the capacitor that it's compared with, spin moves r²SCAN+rVV10's barriers by up to 0.138 eV (2.8% of its gap), and the voltage across the film from 0.364 to 0.239 V (by 35%)."], "the_film's_bulk": {"lattice": "stress-free", "atoms_in_its_cell": 4, "that_cell's_r²SCAN+rVV10_edges_A": [3.101, 3.101, 4.968], "angles_deg": [90.0, 90.0, 120.0], "gaps_eV": {"r²SCAN+rVV10": 4.93, "PBEsol": 4.22, "LDA": 4.32, "RPBE": 4.34, "TASK": 6.01, "HSE06": 5.67}, "the_polar_phase's_r²SCAN+rVV10_polarisation_across_the_film_uC_per_cm2": 135.2, "its_PBEsol_optical_permittivity": 4.7}, "the_electrodes": {"crystal": "rock-salt TiN", "face": "Ti-ended TiN(111)", "r²SCAN+rVV10_bulk_a_b_c_A": [4.222, 4.222, 4.222], "principal_strains_to_fit_the_film_percent": [3.9, 3.9], "atomic_planes": 7, "atoms_in_its_first_plane": {"Ti": 3}}, "on_switching": {"about": "Each polarity has its own lowest interfaces, so these include any change in their bonding or registry, which a real electrode may not follow. The effective screening length is ε₀ times the barrier's change over the displacement field's, and is negative where that bonding outweighs the imperfect screening.", "the_bottom_electrode": {"electron_barrier_with_the_polarisation_pointing_away_less_towards_it_eV": {"r²SCAN+rVV10": -0.45, "PBEsol": -0.36, "LDA": -0.34, "RPBE": -0.41, "TASK": -0.61, "the_methods_agree_in_sign": "yes", "PBEsol_on_a_finer_k-mesh": -0.34}, "r²SCAN+rVV10_effective_screening_length_A": -0.015}, "the_top_electrode": {"electron_barrier_with_the_polarisation_pointing_away_less_towards_it_eV": {"r²SCAN+rVV10": 0.75, "PBEsol": 0.64, "LDA": 0.65, "RPBE": 0.68, "TASK": 0.82, "the_methods_agree_in_sign": "yes", "PBEsol_on_a_finer_k-mesh": 0.64}, "r²SCAN+rVV10_effective_screening_length_A": 0.025}, "built-in_voltage_as_the_top's_electron_barrier_less_the_bottom's_interpolated_to_no_displacement_field_V": {"r²SCAN+rVV10": 1.06, "PBEsol": 0.99, "LDA": 1.01, "RPBE": 0.99, "TASK": 1.14, "the_methods_agree_in_sign": "yes"}, "mean_of_the_two_electron_barriers_upwards_less_downwards_eV": {"r²SCAN+rVV10": -0.6, "PBEsol": -0.5, "LDA": -0.49, "RPBE": -0.54, "TASK": -0.72, "the_methods_agree_in_sign": "yes"}, "energy_polarised_upwards_less_downwards_J_per_m2": {"r²SCAN+rVV10": -4.13, "PBEsol": -4.4, "LDA": -4.8, "RPBE": -3.51, "the_methods_agree_in_sign": "yes", "PBEsol_on_a_finer_k-mesh": -4.38}, "r²SCAN+rVV10_voltage_on_the_top_electrode_that_would_make_both_equally_stable_to_first_order_V": 1.54}, "what_the_change_does": {"about": "These are against the same capacitor with no change. The changed face was searched afresh, so they include any change in its reconstruction or registry, which can outweigh a small change's own effect. The N comes from N₂ at 0 K, with no zero-point energy or correction of the molecule's binding.", "without_the_change": "It stays polar, with 101% of the bulk's polarisation across its middle.", "polarised_upwards": {"outcome": "It stays polar, with 102% of the bulk's polarisation across its middle.", "shift_of_the_top's_electron_barrier_eV": {"r²SCAN+rVV10": 0.6, "PBEsol": 0.62, "LDA": 0.64, "RPBE": 0.57, "TASK": 0.59, "the_methods_agree_in_sign": "yes"}, "energy_of_the_change_eV_for_each_atom_added": {"r²SCAN+rVV10": -3.03, "PBEsol": -2.56, "LDA": -2.94, "RPBE": -2.07, "the_methods_agree_in_sign": "yes", "PBEsol_on_a_finer_k-mesh": -2.56, "r²SCAN+rVV10_with_spin": -3.03}}, "polarised_downwards": {"outcome": "It stays polar, with 97% of the bulk's polarisation across its middle.", "shift_of_the_top's_electron_barrier_eV": {"r²SCAN+rVV10": 1.71, "PBEsol": 1.53, "LDA": 1.54, "RPBE": 1.56, "TASK": 1.93, "the_methods_agree_in_sign": "yes"}, "energy_of_the_change_eV_for_each_atom_added": {"r²SCAN+rVV10": -0.88, "PBEsol": -0.28, "LDA": -0.45, "RPBE": -0.25, "the_methods_agree_in_sign": "yes", "PBEsol_on_a_finer_k-mesh": -0.29, "r²SCAN+rVV10_with_spin": -0.88}}}, "polarised_upwards": {"outcome": "It stays polar, with 102% of the bulk's polarisation across its middle.", "between_the_outermost_cation_planes_A": 17.42, "barriers_at_the_bottom_and_top_eV": {"HSE06's edges on r²SCAN+rVV10's line-up": {"for_electrons": [2.28, 3.19], "for_holes": [3.41, 2.5]}, "r²SCAN+rVV10": {"for_electrons": [2.19, 3.1], "for_holes": [2.76, 1.85]}, "PBEsol": {"for_electrons": [1.86, 2.71], "for_holes": [2.38, 1.53]}, "LDA": {"for_electrons": [1.98, 2.84], "for_holes": [2.36, 1.51]}, "RPBE": {"for_electrons": [1.9, 2.75], "for_holes": [2.46, 1.61]}, "TASK": {"for_electrons": [2.83, 3.86], "for_holes": [3.2, 2.17]}, "PBEsol_on_a_finer_k-mesh": {"for_electrons": [1.87, 2.72], "for_holes": [2.37, 1.53]}}, "upward_field_in_the_film_MV_per_cm": {"r²SCAN+rVV10": 5.2, "PBEsol": 4.9, "LDA": 4.9, "RPBE": 4.9, "TASK": 5.9}, "r²SCAN+rVV10_in_the_middle": {"upward_polarisation_of_its_structure_at_no_field_uC_per_cm2": 137.7, "upward_displacement_field_uC_per_cm2": 139.8, "strain_across_the_film_percent": 0.3}, "r²SCAN+rVV10_cation_planes_from_the_bottom": {"height_A": [0.0, 2.49, 4.98, 7.47, 9.96, 12.45, 14.94, 17.42], "cations'_offset_above_their_layer's_anions_A": [0.59, 0.6, 0.6, 0.6, 0.6, 0.6, 0.6, 0.6], "that_offset_in_the_bulk_A": [0.59, 0.59, 0.59, 0.59, 0.59, 0.59, 0.59, 0.59], "states_at_the_Fermi_level_per_eV_and_cation": [0.011, 0.00066, 8.7e-05, 7.8e-06, 5.2e-06, 3.2e-05, 0.00063, 0.0049], "cations'_mean_Bader_charge_e": [2.39, 2.4, 2.4, 2.4, 2.4, 2.4, 2.4, 2.4]}, "r²SCAN+rVV10_interfaces": {"bottom": {"outermost_cations_to_the_electrode's_first_plane_A": 2.63, "that_plane's_buckling_A": 0.0, "outermost_non-metals'_heights_beyond_those_cations_A": {"N": [0.59, 0.59, 0.59]}, "contacts_from_the_film_to_the_electrode": [{"pair": "N–Ti", "per_nm2": 12.0, "shortest_and_mean_A": [2.03, 2.03]}, {"pair": "Al–Ti", "per_nm2": 36.0, "shortest_and_mean_A": [3.18, 3.18]}], "Bader_charge_of_the_electrode's_nearer_half_e_per_nm2": 5.23, "outermost_non-metals'_mean_Bader_charges_e": {"N": -2.26}, "search": "PET-MAD relaxed 192 structures, and DFT tried 3. In J/m² over the chosen one they had 0.00, 0.07, 0.15 in r²SCAN+rVV10, roughly, and 0.00, 0.03, 0.15 on PET-MAD."}, "top": {"outermost_cations_to_the_electrode's_first_plane_A": 2.85, "that_plane's_buckling_A": 0.0, "outermost_non-metals'_heights_beyond_those_cations_A": {"N": [-0.6, -0.6, -0.6, 1.88, 1.88, 1.88]}, "contacts_from_the_film_to_the_electrode": [{"pair": "N–Ti", "per_nm2": 36.0, "shortest_and_mean_A": [2.03, 2.03]}, {"pair": "Al–Ti", "per_nm2": 36.0, "shortest_and_mean_A": [3.36, 3.37]}], "Bader_charge_of_the_electrode's_nearer_half_e_per_nm2": 14.08, "outermost_non-metals'_mean_Bader_charges_e": {"N": -2.07}, "search": "PET-MAD relaxed 192 structures, and DFT tried 2. In J/m² over the chosen one they had 0.00, 0.13 in r²SCAN+rVV10, roughly, and 0.00, 0.07 on PET-MAD."}}, "r²SCAN+rVV10_structure": {"formula": "N36Al24Ti12", "cell_A": [[0.0, 5.371, 0.0], [-4.651, 2.685, 0.0], [-1.55, 0.893, 29.956]], "atoms_x_y_z_A": "Ti -1.55 4.48 -4.87; Ti -3.10 1.80 -4.87; Ti 0.00 1.80 -4.87; N 0.00 0.01 -3.60; N -1.55 2.69 -3.60; N -3.10 5.38 -3.60; Ti -1.55 0.90 -2.63; Ti 0.00 3.59 -2.63; Ti -3.10 3.59 -2.63; N -1.55 0.90 -0.59; N -3.10 3.58 -0.59; N -4.65 6.27 -0.59; Al -4.65 2.69 0.00; Al -1.55 2.69 0.00; Al -3.10 5.37 0.00; N -4.65 2.69 1.89; N -1.55 2.69 1.89; N -3.10 5.37 1.89; Al -1.55 0.90 2.49; Al -3.10 3.58 2.49; Al -4.65 6.27 2.49; N -1.55 0.90 4.38; N -3.10 3.58 4.38; N -4.65 6.27 4.38; Al -4.65 2.69 4.98; Al -1.55 2.69 4.98; Al -3.10 5.37 4.98; N -4.65 2.69 6.87; N -1.55 2.69 6.87; N -3.10 5.37 6.87; Al -1.55 0.90 7.47; Al -3.10 3.58 7.47; Al -4.65 6.27 7.47; N -1.55 0.90 9.36; N -3.10 3.58 9.36; N -4.65 6.27 9.36; Al -4.65 2.69 9.96; Al -1.55 2.69 9.96; Al -3.10 5.37 9.96; N 0.00 0.00 11.85; N -1.55 2.69 11.85; N -3.10 5.37 11.85; Al -1.55 0.90 12.45; Al -3.10 3.58 12.45; Al 0.00 3.58 12.45; N -1.55 6.27 14.34; N -3.10 3.58 14.34; N 0.00 3.58 14.34; Al 0.00 5.37 14.94; Al -1.55 2.69 14.94; Al -3.10 5.37 14.94; N 0.00 0.00 16.83; N -1.55 2.69 16.83; N -3.10 5.37 16.83; Al -1.55 0.90 17.42; Al -3.10 3.58 17.42; Al -4.65 6.27 17.42; N -3.10 3.58 19.31; N 0.00 3.58 19.31; N -1.55 0.90 19.31; Ti -3.10 7.16 20.27; Ti 0.00 1.79 20.27; Ti -1.55 4.47 20.27; N 0.00 0.00 21.54; N -3.10 5.37 21.54; N -1.55 2.69 21.54; Ti -3.10 3.58 22.75; Ti -1.55 6.26 22.75; Ti 0.00 3.58 22.75; N -1.55 4.48 23.91; N -3.10 1.79 23.91; N 0.00 1.79 23.91"}}, "polarised_downwards": {"outcome": "It stays polar, with 97% of the bulk's polarisation across its middle.", "between_the_outermost_cation_planes_A": 17.38, "barriers_at_the_bottom_and_top_eV": {"HSE06's edges on r²SCAN+rVV10's line-up": {"for_electrons": [2.73, 3.94], "for_holes": [2.9, 1.7]}, "r²SCAN+rVV10": {"for_electrons": [2.64, 3.84], "for_holes": [2.25, 1.05]}, "PBEsol": {"for_electrons": [2.23, 3.35], "for_holes": [1.96, 0.83]}, "LDA": {"for_electrons": [2.33, 3.49], "for_holes": [1.96, 0.8]}, "RPBE": {"for_electrons": [2.31, 3.43], "for_holes": [1.99, 0.88]}, "TASK": {"for_electrons": [3.44, 4.68], "for_holes": [2.53, 1.29]}, "PBEsol_on_a_finer_k-mesh": {"for_electrons": [2.22, 3.36], "for_holes": [1.97, 0.83]}}, "upward_field_in_the_film_MV_per_cm": {"r²SCAN+rVV10": 6.9, "PBEsol": 6.5, "LDA": 6.7, "RPBE": 6.4, "TASK": 7.1}, "r²SCAN+rVV10_in_the_middle": {"upward_polarisation_of_its_structure_at_no_field_uC_per_cm2": -131.7, "upward_displacement_field_uC_per_cm2": -128.8, "strain_across_the_film_percent": -0.3}, "r²SCAN+rVV10_cation_planes_from_the_bottom": {"height_A": [0.0, 2.53, 5.01, 7.48, 9.96, 12.44, 14.91, 17.38], "cations'_offset_above_their_layer's_anions_A": [-0.61, -0.57, -0.57, -0.57, -0.57, -0.57, -0.56, -0.56], "that_offset_in_the_bulk_A": [-0.59, -0.59, -0.59, -0.59, -0.59, -0.59, -0.59, -0.59], "states_at_the_Fermi_level_per_eV_and_cation": [0.00055, 0.00043, 6e-05, 9.7e-06, 1.9e-06, 1.3e-06, 1e-05, 1.4e-05], "cations'_mean_Bader_charge_e": [1.48, 2.39, 2.4, 2.4, 2.4, 2.4, 2.4, 2.39]}, "r²SCAN+rVV10_interfaces": {"bottom": {"outermost_cations_to_the_electrode's_first_plane_A": 2.24, "that_plane's_buckling_A": 0.0, "outermost_non-metals'_heights_beyond_those_cations_A": {"N": [-0.61, -0.61, -0.61]}, "contacts_from_the_film_to_the_electrode": [{"pair": "Al–Ti", "per_nm2": 36.0, "shortest_and_mean_A": [2.86, 2.87]}], "the_film_is_reconstructed_here": "Its outermost cations lie up to 1.8 Å from the bulk's sites.", "Bader_charge_of_the_electrode's_nearer_half_e_per_nm2": 5.64, "outermost_non-metals'_mean_Bader_charges_e": {"N": -2.41}, "search": "PET-MAD relaxed 192 structures, and DFT tried 2. In J/m² over the chosen one they had 0.00, 0.13 in r²SCAN+rVV10, roughly, and 0.00, 0.27 on PET-MAD."}, "top": {"outermost_cations_to_the_electrode's_first_plane_A": 2.92, "that_plane's_buckling_A": 1.12, "outermost_non-metals'_heights_beyond_those_cations_A": {"N": [0.45, 0.61, 0.61, 3.11, 3.11, 3.11]}, "contacts_from_the_film_to_the_electrode": [{"pair": "N–Ti", "per_nm2": 44.0, "shortest_and_mean_A": [1.87, 1.89]}, {"pair": "Al–Ti", "per_nm2": 24.0, "shortest_and_mean_A": [3.13, 3.13]}], "Bader_charge_of_the_electrode's_nearer_half_e_per_nm2": 20.89, "outermost_non-metals'_mean_Bader_charges_e": {"N": -1.84}, "search": "PET-MAD relaxed 192 structures, and DFT tried 2. In J/m² over the chosen one they had 0.00, 0.30 in r²SCAN+rVV10, roughly, and 0.00, 0.20 on PET-MAD."}}, "r²SCAN+rVV10_structure": {"formula": "N36Al24Ti12", "cell_A": [[0.0, 5.371, 0.0], [-4.651, 2.685, 0.0], [-1.553, 0.88, 30.977]], "atoms_x_y_z_A": "N -4.65 2.69 -5.72; N -3.10 5.37 -5.72; N -1.56 2.69 -5.72; Ti -3.10 3.59 -4.55; Ti 0.00 3.59 -4.52; Ti -1.55 0.91 -4.52; N -1.55 4.48 -3.37; N -3.10 1.79 -3.37; N 0.00 1.79 -3.37; Ti -3.10 5.37 -2.24; Ti -1.56 2.69 -2.24; Ti 0.00 0.01 -2.24; Al 0.00 3.58 0.00; Al -3.10 3.58 0.00; Al -1.55 0.90 0.00; N 0.00 0.00 0.61; N -3.10 5.37 0.61; N -1.55 2.69 0.61; Al 0.00 0.00 2.53; Al -3.10 5.37 2.53; Al -1.55 2.69 2.53; N -3.10 7.16 3.10; N -1.55 4.48 3.10; N 0.00 1.79 3.10; Al -3.10 7.16 5.00; Al -1.55 4.48 5.01; Al -4.65 4.48 5.01; N -4.65 8.06 5.57; N -3.10 5.37 5.57; N -1.55 2.69 5.57; Al -4.65 8.05 7.48; Al -3.10 5.37 7.48; Al -1.55 2.68 7.48; N -3.10 1.79 8.05; N -1.55 4.47 8.05; N -4.65 4.47 8.05; Al -4.65 4.47 9.95; Al -3.10 1.79 9.96; Al -1.55 4.47 9.96; N -4.65 2.69 10.53; N -3.10 5.37 10.53; N -1.55 2.68 10.53; Al -4.65 2.69 12.44; Al -3.10 5.37 12.44; Al -1.54 2.68 12.44; N -3.10 1.79 12.99; N -1.55 4.48 12.99; N -4.65 4.48 13.03; Al -3.10 1.79 14.89; Al -1.55 4.48 14.89; Al 0.00 1.79 14.96; N 0.00 5.35 15.48; N -3.08 5.39 15.48; N -1.58 2.70 15.48; Al 0.00 0.05 17.38; Al -3.14 5.35 17.38; Al -1.51 2.67 17.38; N 0.00 1.80 17.83; N -3.10 1.79 17.99; N -1.55 4.48 17.99; Ti -1.55 4.48 19.93; Ti -3.10 1.80 19.93; N -3.10 5.38 20.49; N -1.56 2.69 20.49; N 0.00 0.00 20.49; Ti 0.00 1.80 21.05; N -0.01 1.79 22.99; N -1.56 4.48 23.10; N -3.11 7.16 23.10; Ti -0.01 5.33 23.87; Ti -3.06 5.41 23.87; Ti -1.60 2.73 23.87"}}, "notes_on_the_results": {"doubts": ["With the film polarised downwards, the top electrode's plane 1, counted from the film, rearranged, with atoms 0.5 Å (rms) from its crystal's sites."]}, "run_times": ["r²SCAN+rVV10 relaxation of the film's bulk crystal in VASP (4 atoms): 126 s on 32 vCPUs (AMD EPYC).", "r²SCAN+rVV10, PBEsol, LDA, RPBE, TASK band edges of the film's bulk crystal in VASP (4 atoms): 22 s on 32 vCPUs (AMD EPYC).", "HSE06 band edges of the film's bulk crystal in VASP (4 atoms): 49 s on 32 vCPUs (AMD EPYC).", "r²SCAN+rVV10 Berry phases and PBEsol optical permittivity of the film's bulk crystal in VASP (4 atoms): 206 s on 32 vCPUs (Intel Xeon).", "r²SCAN+rVV10 relaxation of an electrode's bulk crystal in VASP (8 atoms): 752 s on 16 vCPUs (AMD EPYC).", "r²SCAN+rVV10 relaxation and single points of a molecule in VASP (2 atoms): 178 s on 16 vCPUs (AMD EPYC).", "search for an interface's structure with the learned potential PET-MAD, 4 runs (45 to 48 atoms): 168 to 218 s each on 32 vCPUs (AMD EPYC, Intel Xeon).", "first relaxation of a capacitor with the learned potential PET-MAD, 11 runs (57 to 72 atoms): 10 to 15 s each on 8 vCPUs (Intel Xeon).", "r²SCAN+rVV10 relaxation of a capacitor in VASP, with steps from PET-MAD, 11 runs (57 to 72 atoms): 474 to 1,327 s each on 32 vCPUs (AMD EPYC, Intel Xeon).", "r²SCAN+rVV10 single point of a capacitor in VASP, with Bader charges by critic2, 3 runs (69 to 72 atoms): 299 to 394 s each on 32 vCPUs (AMD EPYC, Intel Xeon).", "PBEsol, LDA, RPBE single points of a capacitor in VASP, 3 runs (69 to 72 atoms): 280 to 374 s each on 32 vCPUs (AMD EPYC, Intel Xeon).", "PBEsol single point of a capacitor in VASP, 3 runs (69 to 72 atoms): 291 to 501 s each on 32 vCPUs (AMD EPYC, Intel Xeon).", "r²SCAN+rVV10 single point of a capacitor with spin in VASP, 3 runs (69 to 72 atoms): 501 to 902 s each on 32 vCPUs (AMD EPYC, Intel Xeon).", "TASK single point of a capacitor in VASP, 3 runs (69 to 72 atoms): 317 to 529 s each on 32 vCPUs (AMD EPYC).", "r²SCAN+rVV10 band edges and Berry phase of a crystal that repeats the film's middle in VASP, 3 runs (4 atoms): 43 to 46 s each on 32 vCPUs (AMD EPYC, Intel Xeon)."]}